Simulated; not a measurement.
{"formula": "K2PuSnS4", "space_group": "P2/m", "property": "electric field gradients and quadrupole couplings", "method": {"name": "r²SCAN+rVV10", "program": "dft", "known_error": "In our tests on 74 crystals, none a known magnet or with a U, 83 quadrupole couplings lay typically 10% from the measured ones, but small ones can be far off, and in four salts with nearly degenerate d orbitals Fe's Mössbauer splittings were mostly 1.6 to 3 times too large."}, "notes": ["The gradients are for atoms at rest. Vzz is the tensor's principal value of largest size. A coupling is the size of eQVzz/h, for the isotope's tabulated quadrupole moment Q (Stone, IAEA, INDC(NDS)-0833, 2021). A site's number counts its element's sites in the structure's order.", "Spin–orbit coupling is left out, which can move the gradients at and beside Pu and Sn. In our tests it moved some heavy elements' by next to nothing, and Bi's in Bi₂Se₃ by over half.", "The gradients are those of the magnetic state, whose order, uneven filling of the orbitals or slight distortion can give a site a gradient or an asymmetry that the structure's symmetry forbids. Where it makes a site's atoms differ, the largest is given. An NQR line leaves out the hyperfine field of that order, which would split it.", "The remaining notes are on the crystal's structure and ground state.", "A partly filled 5f shell has several states in r²SCAN, and a calculation can end in one that is up to 0.1 eV per atom above the lowest, with another gap and another ranking of the magnetic orders.", "r²SCAN puts the filled 5f levels of plutonium too high and the empty ones too low, so the real gap may be much wider than r²SCAN's.", "r²SCAN+rVV10 can choose the wrong magnetic order, or give one to a crystal that really has none."], "caution": "Some of these results are doubtful; see the notes after them.", "structure": {"cell": {"a": 7.19, "b": 4.1, "c": 7.513, "beta": 107.93}, "sites": [["K", "1a", 0, 0, 0], ["K", "1e", 0.5, 0.5, 0], ["Pu", "1f", 0, 0.5, 0.5], ["Sn", "1g", 0.5, 0, 0.5], ["S", "2m", 0.2263, 0, 0.703], ["S", "2n", 0.2506, 0.5, 0.2968]], "relaxed_in": "r²SCAN+rVV10", "starting_structure": "a calculated one from the Alexandria database"}, "values": {"sites": {"K1": {"Vzz_1e21_V_per_m2": -1.8, "asymmetry": 0.21, "Vzz_axis": "at 44° to its shortest bond (to S)", "isotope": "39K", "quadrupole_coupling_size_MHz": 2.62, "highest_NQR_line_MHz": 1.32}, "K2": {"Vzz_1e21_V_per_m2": -1.33, "asymmetry": 0.32, "Vzz_axis": "at 44° to its shortest bond (to S)", "isotope": "39K", "quadrupole_coupling_size_MHz": 1.93, "highest_NQR_line_MHz": 0.983}, "Pu": {"Vzz_1e21_V_per_m2": null}, "Sn": {"Vzz_1e21_V_per_m2": 0.95, "asymmetry": 0.94}, "S1": {"Vzz_1e21_V_per_m2": 4.26, "asymmetry": 0.22, "isotope": "33S", "quadrupole_coupling_size_MHz": 7.14, "highest_NQR_line_MHz": 3.6}, "S2": {"Vzz_1e21_V_per_m2": -5.22, "asymmetry": 0.33, "isotope": "33S", "quadrupole_coupling_size_MHz": 8.75, "highest_NQR_line_MHz": 4.45}}}, "ground_state": {"method": "r²SCAN+rVV10", "program": "dft", "energy_above_hull_meV_per_atom": 39, "magnetic_order": "antiferromagnetic"}, "notes_on_the_results": {"notes": ["In 10²¹ V/m², Vzz comes out as +24.3 (asymmetry 0.21) at Pu. That isn't given as a value, since the f shell may be partly filled, and this calculation can't be relied on for which of its orbitals are filled.", "Where the asymmetry is near 1, Vzz's sign and axis say little.", "The remaining notes are on the crystal's structure and ground state.", "The ground state's moments on plutonium are the spins alone, without the orbital moments that spin–orbit coupling brings. The real moments on plutonium, and their order, may be quite different, or they may vanish."]}, "run_times": {"this_property": ["r²SCAN+rVV10 single point with electric field gradients (16 atoms, 120 k-points, spin-polarised): 38 s on 16 vCPUs (AMD EPYC)."]}}